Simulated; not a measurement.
{"formula": "Bi3O3(AsO4)", "space_group": "R3m", "property": "Seebeck coefficient against doping and temperature", "of": {"carriers": "electrons"}, "method": {"name": "Boltzmann equation at a constant relaxation time, on r²SCAN's bands with spin–orbit coupling", "program": "The DFT code and BoltzTraP2 26.3.1", "known_error": "In our only tests with gaps over 1 eV in r²SCAN, on three oxides and TiCoSb, whose gaps reach 2.2 eV, it fell short of all 14 measured coefficients, typically by a third."}, "notes": ["BoltzTraP2 interpolated the bands from 337 k-points that symmetry leaves distinct, and misses further points near the edges by about 1 meV.", "Each mass is that of one parabolic band with as many electrons and the same conductivity or Seebeck coefficient.", "The values without an axis are for grains of all orientations side by side.", "While one sign of carrier conducts, the coefficient depends on how the relaxation time changes with energy, and not on its length. The second set of values has scattering in proportion to the density of states, which in doped crystals missed measurements by more, nearly always falling short, and sometimes had the wrong sign.", "The highest power factor is sought among the dopings of 10¹⁷ to 10²¹ per cm³ that give the coefficient the carriers' own sign, and leave the Fermi level within 0.5 eV of the gap.", "Doping only moves the Fermi level in the static crystal's bands, which is crude at 10²¹ per cm³. Phonon drag and polarons are left out, and whether the crystal can be so doped or so heated isn't calculated.", "The remaining notes are on the crystal's structure and ground state.", "With spin–orbit coupling a gap in r²SCAN is usually too narrow, so it needn't be nearer the real one than the gap without."], "structure": {"cell": {"a": 7.977, "c": 9.29}, "sites": [["Bi", "9b", 0.1563, 0.8437, 0], ["As", "3a", 0, 0, 0.6456], ["O", "3a", 0, 0, 0.8309], ["O", "9b", 0.2083, 0.7917, 0.7457], ["O", "9b", 0.2177, 0.7823, 0.2473]], "relaxed_in": "r²SCAN", "starting_structure": "a calculated one, made by putting other elements into a structure from the Materials Project or the Crystallography Open Database and relaxing it with the learned potential PET-OMat"}, "values": {"net_doping_per_cm3": [1e+18, 1e+19, 1e+20, 1e+21], "seebeck_coefficient_microvolt_per_K": {"300 K": [-618, -421, -231, -68], "600 K": [-697, -499, -302, -113], "900 K": [-733, -535, -337, -141]}, "seebeck_coefficient_with_scattering_by_density_of_states_microvolt_per_K": {"300 K": [-550, -354, -172, -58], "600 K": [-653, -456, -262, -89], "900 K": [-700, -501, -304, -115]}, "seebeck_coefficient_by_axis_microvolt_per_K": {"a": {"300 K": [-602, -404, -214, -65], "600 K": [-690, -492, -296, -119], "900 K": [-736, -537, -340, -151]}, "c": {"300 K": [-632, -434, -244, -70], "600 K": [-702, -504, -306, -109], "900 K": [-731, -533, -334, -134]}}, "conductivity_over_relaxation_time_1e18_per_ohm_m_s": {"300 K": [0.028, 0.28, 2.7, 22], "600 K": [0.023, 0.23, 2.3, 20], "900 K": [0.02, 0.2, 2.0, 17]}, "conductivity_over_relaxation_time_by_axis_1e18_per_ohm_m_s": {"a": {"300 K": [0.019, 0.19, 1.8, 12], "600 K": [0.014, 0.14, 1.4, 12], "900 K": [0.012, 0.12, 1.2, 10]}, "c": {"300 K": [0.045, 0.45, 4.5, 42], "600 K": [0.041, 0.41, 4.1, 36], "900 K": [0.035, 0.35, 3.5, 31]}}, "fermi_level_above_the_conduction_band_bottom_eV": {"300 K": [-0.12, -0.06, 0.01, 0.12], "600 K": [-0.3, -0.18, -0.06, 0.1], "900 K": [-0.5, -0.32, -0.14, 0.08]}, "conductivity_mass_in_electron_masses": {"300 K": [1.0, 1.0, 1.0, 1.3], "600 K": [1.2, 1.2, 1.2, 1.4], "900 K": [1.4, 1.4, 1.4, 1.6]}, "seebeck_mass_in_electron_masses": {"300 K": [2.6, 2.6, 2.7, 2.3], "600 K": [2.4, 2.4, 2.4, 2.1], "900 K": [2.1, 2.1, 2.1, 1.9]}, "highest_power_factor_over_relaxation_time_1e10_W_per_m_K2_s": {"300 K": 17, "600 K": 30, "900 K": 37}, "doping_at_that_power_factor_per_cm3": {"300 K": 3e+20, "600 K": 4e+20, "900 K": 6e+20}, "seebeck_coefficient_at_that_power_factor_microvolt_per_K": {"300 K": -151, "600 K": -177, "900 K": -186}, "gap_of_these_bands_eV": 2.39}, "ground_state": {"method": "r²SCAN", "program": "dft", "energy_above_hull_meV_per_atom": 57, "magnetic_order": "none"}, "notes_on_the_results": {"notes": ["The bands have a gap of 2.39 eV, against a gap of 2.71 eV without spin–orbit coupling.", "Within 0.3 eV of their bottom, the conduction bands have minima at a point near k = (0, 0.35, 0.4) (6 valleys, in one spin–orbit branch) and at a point near k = (0, 0, 0.5) (2 valleys, in one spin–orbit branch, 0.18 eV higher). Here k is in the reciprocal axes of the conventional cell. Valleys with a barrier of under 15 meV between them count as one. Where the coupling parts the spins, a valley that is named for a point may lie beside it.", "The remaining notes are on the crystal's structure and ground state.", "Without spin–orbit coupling, a wide gap in r²SCAN of an oxide of Bi is typically within about 10% of the measured edge of absorption."]}, "run_times": {"this_property": ["r²SCAN+SOC single point with band energies, 3 runs (11 atoms, 54 k-points): from 16 s (bands at 35 k-points) to 60 s (bands at 183 k-points) on 16 vCPUs (Intel Xeon), summing to 2.1 min.", "BoltzTraP2, band interpolation and Boltzmann transport (11 atoms, 16 bands, 337 irreducible k-points): 8 s on 4 vCPUs (AMD EPYC).", "BoltzTraP2, band interpolation and search for valleys (11 atoms, 16 bands, 337 irreducible k-points): 4 s on 4 vCPUs (AMD EPYC).", "Together these used 34 vCPU-minutes."]}}